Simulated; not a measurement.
{"formula": "CsCuIBr6", "space_group": "P1", "property": "orbital make-up of the electronic states", "method": {"name": "r²SCAN+rVV10, with Löwdin's projections of the states", "program": "our DFT code", "known_error": "In our tests on 61 crystals, our DFT code and VASP agreed within 0.05 eV on a centre and 1 point on a share nine times in ten, but another choice of orbitals often changes a share by 10 to 60% of itself, and typically moves a centre by 0.1 eV, or by 0.3 for an early metal's d and 0.7 for a metal's p."}, "notes": ["Our DFT code projects the states on free atoms' orbitals, made orthogonal by Löwdin's method, and our own script averages over energy, so counts and shares are approximate.", "A shell's centre is the mean energy of the middle 80% of its filled states, over all its element's atoms, and its marks are the means around their 10% and 90% points. Its count includes its share of the bonds, so a formally empty shell has one too.", "Energies are from the valence-band top, and states are counted down to −12 eV, or −17 for Cs 5p, I 5p and Br 4p. A shell may have gaps between its marks, so its centre is a mean and needn't be a level. Weight in a distant band can pull a mark far out, and the centre too.", "The shares of the highest filled and the lowest empty state are means over any states that are degenerate with them. Those within 0.3 eV can differ, since a flatter band nearby can outweigh that state.", "The rest of the states lies in shells that aren't named, such as most elements' outer s, or in no orbital, as between the atoms. Most metals' empty p shells aren't projected on, so their neighbours' counts and shares take in part of that weight.", "The empty d shell of Cs isn't projected on, so the other atoms' shares take in part of that weight.", "These states are calculated without spin–orbit coupling, which would split Br 4p, Cs 5p and I 5p.", "The remaining notes are on the crystal's structure and ground state.", "Without a U, the gap in r²SCAN+rVV10 of a compound with moments on an open d shell can be several times too narrow.", "r²SCAN+rVV10 can choose the wrong magnetic order, or give one to a crystal that really has none."], "structure": {"cell": {"a": 6.02, "b": 6.665, "c": 8.553, "alpha": 93.71, "beta": 84.17, "gamma": 69.19}, "sites": [["Cs", "1a", 0, 0, 0], ["Cu", "1a", 0.5094, 0.6808, 0.2894], ["I", "1a", 0.3465, 0.3999, 0.6205], ["Br", "1a", 0.1525, 0.7868, 0.496], ["Br", "1a", 0.4563, 1.0275, 0.2306], ["Br", "1a", 0.5051, 0.5192, 0.035], ["Br", "1a", 0.5448, 0.0243, 0.7273], ["Br", "1a", 0.7677, 0.3794, 0.3985], ["Br", "1a", 0.9453, 0.4892, 0.8107]], "relaxed_in": "r²SCAN+rVV10", "starting_structure": "a calculated one from the Alexandria database"}, "values": {"filled_shells": {"Cs 5p": {"electrons_per_atom": 6.0, "centre_eV": -6.87, "lower_mark_eV": -6.9, "upper_mark_eV": -6.7}, "Cu 3d": {"electrons_per_atom": 9.4, "centre_eV": -1.99, "lower_mark_eV": -3.3, "upper_mark_eV": -0.4}, "I 5p": {"electrons_per_atom": 4.2, "centre_eV": -3.68, "lower_mark_eV": null, "upper_mark_eV": -0.6}, "Br 4p": {"electrons_per_atom": 5.4, "centre_eV": -1.8, "lower_mark_eV": -4.1, "upper_mark_eV": -0.4}}, "shares_within_0.3_eV_of_the_valence_band_top_percent": {"Br 4p": 71, "Cu 3d": 22, "I 5p": 5, "the rest": 2}, "shares_within_0.3_eV_of_the_conduction_band_bottom_percent": {"Br 4p": 53, "Cu 3d": 44, "I 5p": 1, "the rest": 3}, "shares_of_the_highest_filled_state_percent": {"Br 4p": 69, "Cu 3d": 21, "I 5p": 8, "the rest": 1}, "shares_of_the_lowest_empty_state_percent": {"Br 4p": 50, "Cu 3d": 46, "I 5p": 1, "the rest": 3}}, "ground_state": {"method": "r²SCAN+rVV10", "program": "our DFT code", "energy_above_hull_meV_per_atom": 62, "magnetic_order": "antiferromagnetic"}, "notes_on_the_results": {"notes": ["Part of I 5p lies far down, among the s bands, which pull its lower mark down to −6.9 eV, so that isn't given as a value.", "The highest energy at which Cs 5p holds most of the states is −6.77 eV, and the next band begins 1.55 eV above that."]}, "run_times": {"this_property": ["Our DFT code, r²SCAN+rVV10 single point with density of states (18 atoms, 48 k-points, 336-point k-mesh for the density of states, spin-polarised): 4.6 min on 16 vCPUs (Intel Xeon)."]}}